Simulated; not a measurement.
{"formula": "TiRhGe", "space_group": "Pnma", "property": "relaxed structure and formation energy", "method": {"name": "r²SCAN", "program": "dft", "known_error": "On alloys and other crystals with few anions or none in our tests, it missed measured formation enthalpies by 0.05 eV per atom and volumes by 1.5% on average. Its competing phases and elements may have used any of our builds. Put on one zero, their energies agreed within 0.13 meV per atom in nine of ten, but about one magnetic run in fifty ended in another state."}, "notes": ["A learned potential took the relaxation's first steps, and DFT finished it. No distortion of lower symmetry was looked for, except any that an order of spins or orbitals brings, so the crystal may be unstable against one.", "The hull is built from a list of measured and predicted phases of these elements, in the same method. Most of those were relaxed by a learned potential and then loosely by DFT, which in a few left the potential's cell as it was.", "In our tests the cohesive energies of 22 transition metals missed by 0.4 eV per atom on average, and a compound carries its elements' errors in proportion.", "The states at the Fermi level are averaged over about 0.1 eV.", "The formation energy is relative to ω-Ti (lower in r²SCAN than its usual form), fcc Rh and diamond Ge."], "values": {"formation_energy_eV_per_atom": -0.821, "energy_above_hull_meV_per_atom": 13, "cohesive_energy_eV_per_atom": 5.49, "band_gap_eV": 0.0, "states_at_fermi_level_per_eV_per_atom": 0.79, "unenhanced_sommerfeld_coefficient_mJ_per_K2_per_mol_of_atoms": 1.86, "density_g_per_cm3": 8.2, "volume_Å3_per_atom": 15.08, "magnetic_order": "none", "dimensions_of_bonding": 3, "is_polar": false, "nearest_neighbours_Å": {"Rh–Ge": 2.44, "Ti–Ge": 2.7}, "neighbours": {"Ti": "5 Ge (3 at 2.70 and 2 at 2.76 Å), 6 Rh (3 at 2.85, 2 at 2.97 and 1 at 3.09 Å) and 4 Ti (2 at 3.26 and 2 at 3.49 Å)", "Rh": "4 Ge (2 at 2.44, 1 at 2.45 and 1 at 2.50 Å), 6 Ti (3 at 2.85, 2 at 2.97 and 1 at 3.09 Å) and 2 Rh at 2.85 Å [distorted cuboctahedron]", "Ge": "4 Rh (2 at 2.44, 1 at 2.45 and 1 at 2.50 Å) and 5 Ti (3 at 2.70 and 2 at 2.76 Å)"}, "shortest_distances_of_other_pairs_Å": {"Ge–Ge": 3.73}, "lowest_mixture_of_other_formulas": [{"formula": "Rh2TiGe", "space_group": "I4/mmm", "share_of_atoms": 0.593, "formation_energy_eV_per_atom": -0.831, "structure_is_from": "OQMD"}, {"formula": "Ti5Ge4", "space_group": "Pnma", "share_of_atoms": 0.333, "formation_energy_eV_per_atom": -0.737, "structure_is_from": "the Materials Project"}, {"formula": "RhGe", "space_group": "Pnma", "share_of_atoms": 0.074, "formation_energy_eV_per_atom": -0.558, "structure_is_from": "the Materials Project"}], "energy_above_that_mixture_meV_per_atom": -41}, "structure": {"cell": {"a": 6.308, "b": 3.88, "c": 7.395}, "sites": [["Ti", "4c", 0.0292, 0.25, 0.1945], ["Rh", "4c", 0.1465, 0.25, 0.5665], ["Ge", "4c", 0.2544, 0.25, 0.8841]], "relaxed_in": "r²SCAN", "before_relaxation": {"source": "a calculated one from the Alexandria database", "space_group": "Pnma", "cell": {"a": 6.309, "b": 3.923, "c": 7.456}, "sites": [["Ti", "4c", 0.0299, 0.25, 0.1939], ["Rh", "4c", 0.1488, 0.25, 0.5645], ["Ge", "4c", 0.2532, 0.25, 0.8829]]}}, "notes_on_the_results": {"notes": ["The crystal lies 13 meV per atom above another structure of this formula, one from the Materials Project in space group Ima2. That structure has a formation energy of −0.833 eV per atom and 14.9 Å³ per atom, and is listed with 18 atoms in its primitive cell. On its own mesh of k-points, that structure's gap is zero in r²SCAN. The Materials Project or the COD lists a sample in that space group.", "The relaxed crystal is itself among the listed phases, one built by analogy with a form of TiIrGe.", "No lower state came from starting with parallel or opposed spins."]}, "run_times": {"relaxation_and_ground_state": ["The learned potential PET-MAD, first guess at the structure, which DFT may not use (12 atoms): 9 s on 4 vCPUs (AMD EPYC).", "r²SCAN single point, 9 runs (12 atoms): from 18 s (200 k-points, light settings) to 61 s (200 k-points, spin-polarised, light settings) on 4 vCPUs (Intel Xeon), summing to 5.8 min.", "r²SCAN single point, 3 runs (spin-polarised, light settings): from 8 s (12 atoms, 200 k-points) to 29 s (24 atoms, 96 k-points) on 16 vCPUs (AMD EPYC), summing to 52 s.", "r²SCAN relaxation (12 atoms, 224 k-points, 5 steps): 26 s on 16 vCPUs (Intel Xeon).", "r²SCAN single point with band energies (12 atoms, 240 k-points, bands at 238 k-points): 15 s on 16 vCPUs (Intel Xeon).", "Together these used 49 vCPU-minutes."]}}